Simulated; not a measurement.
{"formula": "RhP3O9", "space_group": "P-1", "property": "spin–orbit splittings at the band edges", "method": {"name": "r²SCAN with spin–orbit coupling", "program": "dft", "known_error": "In our tests on 11 semiconductors with no atom heavier than tellurium, r²SCAN's split-off energies were typically 5% under the measured ones (in Carrier and Wei, arXiv:cond-mat/0403409), while its gaps are usually too narrow, and its spin splittings have had only one test against measurement (Sakano et al., arXiv:1205.3005)."}, "notes": ["The bands, and so the gap, were made self-consistent with spin–orbit coupling, with no atom moved.", "The crystal has an inversion, which with time reversal keeps every level twofold, so no band's spins are split.", "Coordinates of k are in the reciprocal axes of the conventional cell.", "The remaining notes are on the crystal's structure and ground state.", "In our tests on compounds of Rh, Ir, Pd, Pt or Au with oxygen or a halogen, the gap in r²SCAN was typically 30 to 50% narrower than HSE06's, which may itself be too wide."], "structure": {"cell": {"a": 4.998, "b": 7.057, "c": 10.336, "alpha": 98.31, "beta": 92.12, "gamma": 92.09}, "sites": [["Rh", "1a", 0, 0, 0], ["Rh", "1g", 0, 0.5, 0.5], ["P", "2i", 0.2358, 0.3063, 0.2311], ["P", "2i", 0.4762, 0.047, 0.8203], ["P", "2i", 0.4998, 0.3377, 0.6419], ["O", "2i", 0.0843, 0.2941, 0.352], ["O", "2i", 0.0901, 0.2646, 0.1006], ["O", "2i", 0.186, 0.0776, 0.8435], ["O", "2i", 0.2034, 0.3573, 0.6262], ["O", "2i", 0.3296, 0.8811, 0.068], ["O", "2i", 0.337, 0.6582, 0.4763], ["O", "2i", 0.3807, 0.5115, 0.2372], ["O", "2i", 0.452, 0.8583, 0.3055], ["O", "2i", 0.4858, 0.1716, 0.2333]], "relaxed_in": "r²SCAN", "starting_structure": "a guess, made by putting other elements into another crystal's structure, and relaxing or resizing it with learned potentials"}, "values": {"r²SCAN_gap_without_the_coupling_eV": 2.44, "r²SCAN_gap_with_the_coupling_eV": 2.42, "valence_top_at": "zone-boundary point k = (0.5, −0.5, 0.5)", "conduction_bottom_at": "zone-boundary point k = (0, 0.5, −0.5)", "valence_spin_splitting_meV": 0, "valence_spin_splitting_coefficient_α_eV_Å": 0, "conduction_spin_splitting_meV": 0, "conduction_spin_splitting_coefficient_α_eV_Å": 0}, "ground_state": {"method": "r²SCAN", "program": "dft", "energy_above_hull_meV_per_atom": 0, "magnetic_order": "none"}, "notes_on_the_results": {"notes": ["Without the coupling, neither edge is a threefold level that lies clear of the other bands, so no split-off energy is given."]}, "run_times": {"this_property": ["r²SCAN+SOC single point with band energies (26 atoms, 30 k-points, with a search for the band edges over many further k-points): 25 s on 16 vCPUs (AMD EPYC)."]}}